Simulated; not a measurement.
{"formula": "CaLa2Ni8Pt", "space_group": "R-3m", "property": "plasma frequency and Fermi velocity", "method": {"name": "r²SCAN", "program": "The DFT code and BoltzTraP2 26.3.1", "known_error": "In our tests on 28 metals, its plasma frequencies missed the measured ones by 13% in the median and were mostly too high, most of all in the magnets Fe and FeSn, at 1.7 and 2.6 times the measured."}, "notes": ["BoltzTraP2 interpolated the bands from 290 irreducible k-points. The sums over the Fermi surface are at 300 K, without spin–orbit coupling. The plasma frequency is Drude's, unscreened. All electrons are taken to have one mean free path λ, which isn't calculated. Correlations that make electrons heavier are left out.", "These are the figures of the magnetic order that is given, and can change much with that order."], "caution": "The crystal's structure or ground state is in some doubt; see the notes after the results.", "values": {"plasma_frequency_eV": 2.52, "rms_fermi_velocity_1e5_m_per_s": 2.53, "resistivity_times_mean_free_path_1e-16_ohm_m2": 21.2, "lowest_plasma_frequency_eV": 2.13, "highest_plasma_frequency_eV": 2.69, "resistivity_times_mean_free_path_along_best_axis_1e-16_ohm_m2": 19.1, "resistivity_times_mean_free_path_along_worst_axis_1e-16_ohm_m2": 27.0, "spin_polarisation_of_current_percent": -14}, "structure": {"cell": {"a": 5.028, "c": 25.25}, "sites": [["Ca", "3a", 0, 0, 0], ["La", "6c", 0, 0, 0.1332], ["Ni", "6c", 0, 0, 0.3325], ["Ni", "18h", 0.166, 0.834, 0.2571], ["Pt", "3b", 0, 0, 0.5]], "relaxed_in": "r²SCAN", "starting_structure": "a calculated one from the Open Quantum Materials Database"}, "ground_state": {"method": "r²SCAN", "program": "dft", "energy_above_hull_meV_per_atom": 65, "magnetic_order": "ferromagnetic", "kind_of_order_is_decided_in_this_method": false}, "notes_on_the_results": {"notes": ["The plasma frequency is 2.69 eV in the ab plane and 2.13 along c, with a root mean square of 2.52.", "The resistivity times λ is 19.1 × 10⁻¹⁶ Ω m² in the ab plane and 27.0 along c, with a harmonic mean of 21.2.", "The mean plasma frequency is 1.65 eV for the majority spin and 1.90 eV for the minority spin, which add in squares. In these sums the two spins have 0.13 and 0.45 states per eV and atom, with root-mean-square velocities of 3.46 and 2.18 × 10⁵ m/s. With one relaxation time, the current's spin polarisation is 14%, in favour of the minority spin.", "The remaining notes are on the crystal's structure and ground state.", "The magnetic order is undecided, since the lowest states are too close to rank with confidence. DFT often gives a metal weak moments that the real one lacks, so this one's may not be real."]}, "run_times": {"this_property": ["r²SCAN single point with band energies, 5 runs (12 atoms, 512 k-points, spin-polarised): from 22 s (bands at 58 k-points) to 61 s (bands at 320 k-points) on 16 vCPUs, summing to 3.5 min.", "BoltzTraP2, band interpolation and Boltzmann transport, 3 runs (12 atoms, 19 bands): from 5 s (58 irreducible k-points) to 7 s (290 irreducible k-points) on 4 vCPUs (AMD EPYC), summing to 18 s.", "Together these used 58 vCPU-minutes."]}}